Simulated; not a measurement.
{"material": "amorphous SiO₂/largely crystalline HfO₂ with an oxide layer of 50% C and 50% Ca", "family": "dipole layers between amorphous silica and largely crystalline hafnia", "design": {"dopant": "C", "codopant": "Ca", "share": 50}, "added_cations_1e14_per_cm2": {"C": 3.63, "Ca": 3.63}, "method": "Learned potentials made this structure. NEP89 quenched the two films, and PET-MAD relaxed them, and then, with every mass set to 25 u, melted the middle of the stack at 5000 K, held it at 3200 K for 4.5 ps, cooled it to 1400 K in 9 ps and then to 100 K, and relaxed it. r²SCAN at 500 eV (PAW, Γ point, dipole correction) then relaxed it for up to 12 steps, towards 0.12 eV/Å. Atoms tagged 0 stayed where the potentials put them, and those tagged 2 moved as one body. The undoped stacks' and crystalline oxides' values were calculated beforehand in the DFT code, with the same PAW files. A threshold shift is the vacuum step of a blank, which is the same stack with a layer of HfO₂, less this stack's. In trials with C alone, no chain of bonds joined the silica to the hafnia in 12 of 16 cells. The shift of such a cell is that of two separate faces with the oxide between them, and not of a bonded gate stack. About half of the carbon was free CO₂.", "check_against_measurements": "This method missed its check: for six elements, differences between mean shifts were 0.32 V off, where 0.25 was allowed and predicting no change gives 0.44. That supports a large change's direction, and not its size. The other quantities are unchecked. No measured shift was compared for C. No measured shift was compared for Ca.", "limits": "There is no silicon channel, gate metal or fixed charge, and the layer was put at the interface by hand. The potentials have no explicit long-range electrostatics. PET-MAD's energies favour large dipoles more than r²SCAN's do, so it probably exaggerates differences between layers. The slab's free faces can set its gap. The melt's height is fixed by an assumed volume for each oxide, which the added thickness mostly repeats.", "note": "This is one small glass. Its step scatters from glass to glass by 0.6 to 1.2 V, depending on the layer, so only the mean of many is a prediction. A state's shares are as the DFT code divides it among the atoms, and another division would give other shares.", "zero_of_the_shifts": "The blank only adds HfO₂ to HfO₂, which should shift nothing, yet its vacuum step lies 0.26 ± 0.05 V from that of the stack with no layer, for an unknown cause. So the zero of these shifts is unsure by about that much, and those from the blank were mostly more negative than the measured ones.", "threshold_shift_of_all_cells_V": {"mean": -0.777, "standard_error": 0.092, "cells": 124, "mean_from_the_stack_with_no_layer": -0.517}, "r2SCAN": {"vacuum_step_hafnia_less_silica_eV": -0.297, "slab_gap_eV": 4.269, "highest_filled_state_shares": {"O": 0.95, "Si": 0.0, "Hf": 0.05, "C": 0.0, "Ca": 0.0}, "lowest_empty_state_shares": {"O": 0.65, "Si": 0.31, "Hf": 0.02, "C": 0.01, "Ca": 0.01}, "threshold_shift_V": -1.262, "largest_force_left_eV_per_angstrom": 0.101, "dopants": {"C": {"effective_coordination_number": 2.48, "oxygen_bond_angstrom": 1.223, "share_of_its_oxygens_on_Si": 0.0, "share_of_its_oxygens_on_Hf": 0.3}, "Ca": {"effective_coordination_number": 5.27, "oxygen_bond_angstrom": 2.357, "share_of_its_oxygens_on_Si": 0.2, "share_of_its_oxygens_on_Hf": 0.55}}, "Si_O_Si_bridges": 47, "oxygens_on_one_Si": 2, "O_O_bonds": 0}, "structure_from_the_learned_potentials": {"cell_angstrom": [10.5, 10.5, 30.0], "elements": "O O Si O O O O Si Si O O Si O O O Si O O Si Si Si O O Si O O O Si O O Si Si O O O O O Si Si O O O Si Si O O Si O O Si O O O O O O O O O Si O Si Si O O O O Si Si O O Si O Hf O Hf O Hf Hf O O Hf Hf O O O O Hf O O O O O O O Hf O Hf O Hf O Hf O O Hf O O Hf O O O Hf O Hf O O O O O Hf O O O Hf O O O O Hf Hf O Hf Hf Hf O O O Hf O O O O O Hf C C O O O O Ca O O O O O O Ca O Ca C O Ca C", "tags": "01110100010100111001001000001100110001001010111011101010000110101111011111221112112122221122211211111212211122222222111112111212122112122221122211111111111111111111", "positions_angstrom": [[2.293, 9.936, 7.452], [7.774, 0.466, 10.273], [5.413, 7.532, 12.333], [3.271, 4.93, 11.124], [10.026, 10.475, 7.657], [9.69, 6.998, 12.418], [7.614, 9.796, 6.349], [3.198, 8.731, 6.858], [0.568, 2.601, 8.925], [4.767, 2.814, 15.305], [9.346, 1.275, 5.56], [3.763, 1.228, 11.354], [1.461, 1.271, 8.933], [9.196, 4.045, 5.692], [5.898, 3.517, 12.989], [6.491, 6.026, 10.029], [6.973, 7.29, 12.844], [6.15, 9.936, 8.504], [1.002, 10.329, 8.352], [7.124, 3.807, 11.973], [3.392, 6.002, 7.734], [3.493, 7.612, 8.011], [8.099, 4.934, 12.618], [0.441, 7.893, 6.058], [5.853, 1.203, 6.542], [0.282, 7.858, 7.699], [1.754, 5.787, 7.801], [6.083, 5.442, 7.0], [7.96, 6.566, 10.512], [5.059, 0.42, 10.78], [0.398, 6.431, 8.51], [9.341, 2.633, 6.481], [6.468, 4.476, 10.612], [3.61, 2.498, 10.342], [2.081, 8.043, 5.786], [0.166, 2.857, 7.383], [4.703, 9.292, 6.376], [3.069, 3.942, 9.888], [6.062, 10.117, 6.888], [10.09, 9.16, 5.476], [4.874, 4.714, 18.74], [6.029, 2.026, 9.003], [3.144, 5.44, 12.615], [9.2, 10.286, 6.252], [0.842, 9.486, 9.714], [1.483, 3.776, 9.547], [0.971, 10.096, 11.206], [9.614, 5.577, 7.914], [10.144, 0.52, 11.537], [4.528, 3.023, 13.738], [9.72, 2.397, 9.812], [6.267, 6.156, 8.443], [3.34, 4.204, 13.655], [4.55, 5.86, 6.533], [2.378, 0.372, 11.456], [10.116, 6.56, 5.546], [7.469, 5.895, 6.226], [5.995, 3.833, 7.004], [8.076, 2.392, 7.461], [6.249, 0.56, 9.686], [4.808, 8.907, 12.777], [9.087, 5.544, 6.337], [8.934, 1.446, 10.871], [3.85, 4.76, 8.704], [1.09, 8.683, 12.038], [1.734, 6.284, 12.612], [5.414, 7.0, 10.772], [0.64, 7.132, 11.717], [6.465, 2.39, 7.486], [8.052, 2.474, 11.8], [0.554, 6.652, 10.132], [8.196, 6.482, 12.131], [6.341, 4.624, 20.895], [8.206, 0.628, 20.323], [4.65, 0.512, 22.514], [8.142, 1.774, 24.093], [8.024, 4.675, 18.908], [1.083, 6.17, 20.452], [1.035, 5.466, 17.226], [6.388, 2.925, 24.522], [2.635, 4.273, 17.174], [6.211, 8.765, 19.053], [9.888, 4.36, 22.991], [8.056, 2.138, 18.764], [4.649, 5.762, 22.509], [9.895, 0.484, 24.467], [1.138, 0.518, 22.51], [4.644, 7.022, 24.09], [1.386, 9.923, 18.8], [9.788, 7.076, 20.088], [9.897, 8.175, 24.52], [8.145, 8.49, 22.707], [4.647, 8.489, 22.702], [6.284, 9.842, 20.825], [9.825, 4.577, 20.869], [4.643, 1.774, 24.093], [2.904, 1.89, 20.562], [4.659, 6.008, 20.32], [1.156, 2.228, 18.786], [2.859, 3.388, 19.093], [4.537, 10.018, 18.806], [1.139, 1.775, 24.092], [4.516, 7.452, 18.848], [1.139, 3.242, 22.7], [1.141, 7.025, 24.087], [2.938, 9.866, 20.893], [4.685, 2.201, 18.655], [6.429, 3.328, 19.3], [6.398, 0.484, 24.465], [4.642, 3.236, 22.698], [2.891, 5.732, 24.452], [9.895, 9.612, 22.994], [8.137, 5.768, 22.51], [2.89, 4.355, 22.988], [8.139, 3.241, 22.702], [1.133, 5.765, 22.507], [1.077, 8.727, 15.192], [3.055, 4.622, 20.749], [6.604, 7.122, 20.178], [1.099, 0.752, 20.321], [2.859, 7.184, 20.768], [2.892, 8.172, 24.518], [1.091, 4.694, 19.152], [4.61, 0.809, 20.412], [9.911, 9.908, 20.819], [6.392, 5.732, 24.466], [1.521, 7.151, 18.582], [6.392, 8.174, 24.524], [2.886, 8.601, 19.284], [6.398, 9.608, 22.996], [8.15, 0.517, 22.512], [9.807, 3.359, 19.026], [8.204, 5.909, 20.449], [6.39, 4.359, 22.993], [6.374, 1.865, 20.667], [9.89, 2.926, 24.52], [2.892, 0.483, 24.46], [8.143, 7.022, 24.094], [2.891, 2.924, 24.518], [4.331, 6.451, 13.053], [9.857, 1.862, 20.492], [1.144, 8.492, 22.696], [9.888, 5.734, 24.462], [2.895, 9.608, 22.993], [0.982, 0.78, 16.388], [5.105, 8.292, 16.262], [4.241, 9.225, 16.009], [10.399, 7.285, 16.472], [4.013, 1.734, 12.883], [1.812, 6.647, 15.57], [4.614, 0.919, 16.659], [6.433, 0.443, 14.967], [10.35, 0.617, 16.546], [7.986, 9.71, 18.836], [2.115, 0.955, 16.186], [6.163, 8.595, 16.946], [4.902, 7.126, 15.811], [3.144, 8.311, 14.15], [8.018, 10.191, 13.458], [4.513, 4.944, 16.35], [7.217, 0.051, 14.203], [10.13, 4.154, 17.158], [10.032, 8.699, 18.495], [0.903, 7.612, 15.714]]}, "structure_after_r2SCAN": {"cell_angstrom": [10.5, 10.5, 30.0], "elements": "O O Si O O O O Si Si O O Si O O O Si O O Si Si Si O O Si O O O Si O O Si Si O O O O O Si Si O O O Si Si O O Si O O Si O O O O O O O O O Si O Si Si O O O O Si Si O O Si O Hf O Hf O Hf Hf O O Hf Hf O O O O Hf O O O O O O O Hf O Hf O Hf O Hf O O Hf O O Hf O O O Hf O Hf O O O O O Hf O O O Hf O O O O Hf Hf O Hf Hf Hf O O O Hf O O O O O Hf C C O O O O Ca O O O O O O Ca O Ca C O Ca C", "tags": "01110100010100111001001000001100110001001010111011101010000110101111011111221112112122221122211211111212211122222222111112111212122112122221122211111111111111111111", "positions_angstrom": [[2.293, 9.936, 7.452], [7.77, 0.47, 10.269], [5.368, 7.543, 12.321], [3.237, 5.044, 11.048], [10.026, 10.475, 7.657], [9.646, 7.07, 12.412], [7.614, 9.796, 6.349], [3.198, 8.731, 6.858], [0.568, 2.601, 8.925], [4.741, 3.013, 15.258], [9.346, 1.275, 5.56], [3.766, 1.242, 11.384], [1.461, 1.271, 8.933], [9.196, 4.045, 5.692], [5.872, 3.566, 12.91], [6.488, 6.042, 10.028], [6.914, 7.268, 12.854], [6.15, 9.936, 8.504], [1.002, 10.329, 8.352], [7.137, 3.828, 11.942], [3.392, 6.002, 7.734], [3.493, 7.612, 8.011], [8.116, 4.955, 12.578], [0.441, 7.893, 6.058], [5.853, 1.203, 6.542], [0.282, 7.858, 7.699], [1.754, 5.787, 7.801], [6.083, 5.442, 7.0], [7.937, 6.621, 10.512], [5.044, 0.44, 10.768], [0.398, 6.431, 8.51], [9.341, 2.633, 6.481], [6.512, 4.481, 10.562], [3.6, 2.544, 10.411], [2.081, 8.043, 5.786], [0.166, 2.857, 7.383], [4.703, 9.292, 6.376], [3.059, 3.967, 9.895], [6.062, 10.117, 6.888], [10.09, 9.16, 5.476], [4.655, 5.058, 18.506], [6.029, 2.026, 9.003], [3.088, 5.482, 12.559], [9.2, 10.286, 6.252], [0.851, 9.494, 9.714], [1.478, 3.777, 9.544], [0.971, 10.108, 11.207], [9.614, 5.577, 7.914], [10.138, 0.52, 11.535], [4.513, 3.093, 13.685], [9.721, 2.392, 9.809], [6.267, 6.156, 8.443], [3.274, 4.199, 13.522], [4.55, 5.86, 6.533], [2.373, 0.388, 11.478], [10.116, 6.56, 5.546], [7.469, 5.895, 6.226], [5.995, 3.833, 7.004], [8.076, 2.392, 7.461], [6.244, 0.562, 9.688], [4.778, 8.939, 12.696], [9.087, 5.544, 6.337], [8.929, 1.449, 10.872], [3.85, 4.76, 8.704], [1.1, 8.683, 12.016], [1.648, 6.253, 12.575], [5.39, 6.985, 10.765], [0.593, 7.146, 11.705], [6.465, 2.39, 7.486], [8.055, 2.485, 11.793], [0.516, 6.66, 10.123], [8.163, 6.518, 12.132], [6.106, 4.964, 20.651], [7.968, 0.978, 20.077], [4.405, 0.861, 22.267], [7.897, 2.123, 23.846], [7.79, 5.007, 18.665], [0.843, 6.502, 20.203], [0.812, 5.809, 16.976], [6.143, 3.274, 24.274], [2.426, 4.635, 16.923], [5.987, 9.096, 18.846], [9.644, 4.709, 22.743], [7.814, 2.47, 18.517], [4.405, 6.111, 22.261], [9.65, 0.833, 24.22], [0.894, 0.866, 22.262], [4.399, 7.371, 23.843], [1.149, 10.265, 18.563], [9.544, 7.41, 19.829], [9.653, 8.524, 24.273], [7.901, 8.839, 22.459], [4.402, 8.838, 22.454], [6.041, 10.188, 20.586], [9.592, 4.922, 20.616], [4.398, 2.123, 23.846], [2.655, 2.244, 20.324], [4.422, 6.349, 20.083], [0.922, 2.566, 18.529], [2.606, 3.723, 18.851], [4.319, 10.358, 18.57], [0.895, 2.124, 23.844], [4.282, 7.795, 18.628], [0.894, 3.59, 22.453], [0.897, 7.374, 23.839], [2.704, 10.218, 20.642], [4.438, 2.542, 18.444], [6.194, 3.662, 19.069], [6.154, 0.833, 24.217], [4.397, 3.585, 22.451], [2.647, 6.081, 24.205], [9.65, 9.961, 22.746], [7.893, 6.117, 22.262], [2.646, 4.704, 22.74], [7.895, 3.59, 22.455], [0.889, 6.114, 22.259], [0.914, 9.099, 14.99], [2.803, 4.975, 20.492], [6.37, 7.454, 19.952], [0.859, 1.095, 20.077], [2.606, 7.534, 20.53], [2.648, 8.521, 24.271], [0.851, 5.029, 18.893], [4.363, 1.159, 20.179], [9.669, 10.256, 20.561], [6.148, 6.081, 24.219], [1.281, 7.488, 18.335], [6.148, 8.523, 24.276], [2.645, 8.936, 19.046], [6.153, 9.956, 22.748], [7.905, 0.866, 22.264], [9.564, 3.705, 18.764], [7.971, 6.243, 20.208], [6.146, 4.708, 22.745], [6.139, 2.21, 20.434], [9.645, 3.275, 24.273], [2.648, 0.832, 24.213], [7.899, 7.371, 23.847], [2.646, 3.273, 24.271], [4.257, 6.488, 13.031], [9.62, 2.212, 20.233], [0.9, 8.841, 22.449], [9.644, 6.082, 24.215], [2.651, 9.957, 22.746], [0.874, 1.147, 16.215], [4.916, 8.56, 16.069], [4.057, 9.497, 15.814], [10.185, 7.649, 16.216], [4.041, 1.729, 12.914], [1.603, 7.002, 15.328], [4.479, 1.144, 16.549], [6.411, 0.633, 14.944], [10.229, 1.018, 16.301], [7.74, 10.062, 18.589], [2.021, 1.289, 16.05], [5.976, 8.852, 16.746], [4.699, 7.395, 15.616], [3.012, 8.49, 14.016], [7.896, 10.201, 13.425], [4.379, 5.207, 16.182], [7.146, 0.15, 14.179], [9.896, 4.511, 16.902], [9.788, 9.049, 18.262], [0.703, 7.977, 15.485]]}, "run_times": ["melt and quench of 2 cells with the learned potential PET-MAD, 64 runs (164 atoms): 2,156 to 4,932 s each on 4 vCPUs (AMD EPYC, Intel Xeon).", "r²SCAN relaxation, 125 runs (164 atoms): 141 to 1,114 s each on 16 vCPUs (AMD EPYC, Intel Xeon).", "HSE06 single point, 4 runs (164 atoms): 451 to 696 s each on 16 vCPUs (AMD EPYC)."]}